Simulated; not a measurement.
{"formula": "Ba2InAsTe5", "space_group": "Cmc2_1", "property": "orbital make-up of the electronic states", "method": {"name": "r²SCAN+rVV10, with Löwdin's projections of the states", "program": "our DFT code", "known_error": "In our tests on 61 crystals, our DFT code and VASP agreed within 0.05 eV on a centre and 1 point on a share nine times in ten, but another choice of orbitals often changes a share by 10 to 60% of itself, and typically moves a centre by 0.1 eV, or by 0.3 for an early metal's d and 0.7 for a metal's p."}, "notes": ["Our DFT code projects the states on free atoms' orbitals, made orthogonal by Löwdin's method, and our own script averages over energy, so counts and shares are approximate.", "A shell's centre is the mean energy of the middle 80% of its filled states, over all its element's atoms, and its marks are the means around their 10% and 90% points. Its count includes its share of the bonds, so a formally empty shell has one too.", "Energies are from the valence-band top, and states are counted down to −17 eV. A shell may have gaps between its marks, so its centre is a mean and needn't be a level. Weight in a distant band can pull a mark far out, and the centre too.", "The shares of the highest filled and the lowest empty state are means over any states that are degenerate with them. Those within 0.3 eV can differ, since a flatter band nearby can outweigh that state.", "The rest of the states lies in shells that aren't named, such as most elements' outer s, or in no orbital, as between the atoms. Most metals' empty p shells aren't projected on, so their neighbours' counts and shares take in part of that weight.", "The empty d shell of Ba is projected on for the shares, and not for the counts.", "The d shell of Ba is wide enough to take in part of the neighbours' states, so its weight in the filled states can be too high.", "These states are calculated without spin–orbit coupling, which would split Ba 5p, In 5p and Te 5p.", "The remaining notes are on the crystal's structure and ground state.", "Without spin–orbit coupling, a narrow gap in r²SCAN+rVV10 of a compound of Sb, Te, Hg or Tl can be too wide as well as too narrow.", "With spin–orbit coupling a gap in r²SCAN+rVV10 is usually too narrow, so it needn't be nearer the real one than the gap without."], "structure": {"cell": {"a": 4.503, "b": 20.308, "c": 13.859}, "sites": [["Ba", "4a", 0, 0.1132, 0], ["Ba", "4a", 0, 0.1309, 0.3853], ["In", "4a", 0, 0.433, 0.2405], ["As", "4a", 0, 0.2208, 0.6683], ["Te", "4a", 0, 0.047, 0.6244], ["Te", "4a", 0, 0.281, 0.0369], ["Te", "4a", 0, 0.3039, 0.3184], ["Te", "4a", 0, 0.3503, 0.6906], ["Te", "4a", 0, 0.4969, 0.911]], "relaxed_in": "r²SCAN+rVV10", "starting_structure": "a calculated one from the Alexandria database"}, "values": {"filled_shells": {"Ba 5p": {"electrons_per_atom": 6.0, "centre_eV": -12.98, "lower_mark_eV": -13.2, "upper_mark_eV": -12.4}, "In 5s": {"electrons_per_atom": 1.1, "centre_eV": -5.85, "lower_mark_eV": -10.8, "upper_mark_eV": -3.4}, "In 5p": {"electrons_per_atom": 1.8, "centre_eV": -4.41, "lower_mark_eV": null, "upper_mark_eV": -1.2}, "As 4s": {"electrons_per_atom": 1.9, "centre_eV": -10.27, "lower_mark_eV": -12.5, "upper_mark_eV": -3.3}, "As 4p": {"electrons_per_atom": 2.9, "centre_eV": -3.5, "lower_mark_eV": -8.1, "upper_mark_eV": -1.6}, "Te 5s": {"electrons_per_atom": 1.8, "centre_eV": -10.23, "lower_mark_eV": -11.9, "upper_mark_eV": -7.6}, "Te 5p": {"electrons_per_atom": 4.7, "centre_eV": -1.7, "lower_mark_eV": -4.0, "upper_mark_eV": -0.5}}, "shares_within_0.3_eV_of_the_valence_band_top_percent": {"Te 5p": 85, "Ba 5d": 4, "As 4p": 3, "As 4s": 3, "In 5p": 2, "Te 5s": 1, "the rest": 2}, "shares_within_0.3_eV_of_the_conduction_band_bottom_percent": {"As 4p": 41, "Te 5p": 33, "Ba 5d": 9, "Te 5s": 7, "In 5s": 3, "In 5p": 1, "the rest": 6}, "shares_of_the_highest_filled_state_percent": {"Te 5p": 84, "As 4s": 7, "Ba 5d": 4, "As 4p": 3, "In 5p": 1, "the rest": 2}, "shares_of_the_lowest_empty_state_percent": {"As 4p": 45, "Te 5p": 28, "Ba 5d": 11, "Te 5s": 9, "In 5s": 2, "In 5p": 1, "the rest": 5}}, "ground_state": {"method": "r²SCAN+rVV10", "program": "our DFT code", "energy_above_hull_meV_per_atom": 26, "magnetic_order": "none"}, "notes_on_the_results": {"notes": ["Part of In 5p lies far down, among the s bands, which pull its lower mark down to −10.7 eV, so that isn't given as a value.", "The highest energy at which Ba 5p holds most of the states is −12.79 eV, and the next band begins 0.20 eV above that."]}, "run_times": {"this_property": ["Our DFT code, r²SCAN+rVV10 single point with density of states, 2 runs (18 atoms, 108 k-points, 676-point k-mesh for the density of states): 4.2 to 8.6 min each on 16 vCPUs (AMD EPYC).", "Of these, the runs added for the analysis of the shells (methods run: r²SCAN+rVV10) used 2.3 vCPU-hours.", "Of these, the runs added for the analysis of the band edges (methods run: r²SCAN+rVV10) used 67 vCPU-minutes.", "A calculation may also rest on runs that weren't added for it."]}}